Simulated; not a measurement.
{"property": "core-level binding energies and their shifts (XPS)", "surface": "bare Rh(111)", "species": "Mo(CO)6 (hexacarbonylmolybdenum), after a reaction on the surface. It is split into C4MoO4 (bonded to the surface's Rh) and 2 × CO (bonded to the surface's Rh). Within the adsorbate 3 Mo–C bonds opened and 1 Mo–O bond formed.", "structure_from": "r²SCAN+rVV10 in our DFT code relaxed it, after a search with a learned potential. That search was for the whole adsorbate and met this product on the way, so other products may lie lower, and the barrier to it wasn't calculated. In that functional it lies at -5.19 eV from the clean slab and the free adsorbate.", "series": ["Core levels of the products of the adsorption of the metal carbonyls on bare Rh(111), changing the metal", "Core levels of the products of the adsorption of compounds of Mo on bare Rh(111), changing the ligands", "Core levels of the products of the adsorption of Mo(CO)6 on the close-packed faces of bare metals, changing the metal"], "slab": "The slab was cut from the bulk crystal, with 4 atomic layers. The lowest 2 are held at the bulk's places. Here its cell has 64 Rh, Mo, 6 C and 6 O in all, on 0.99 nm², which makes 1.01 of the added species per nm².", "definition": "A binding energy is the energy that takes one electron out of that atom's core shell, with the other electrons relaxed and the nuclei held, as in the main line of an X-ray photoelectron spectrum (XPS). It counts from the Fermi level. For a shift from a gas, the clean face's work function is added. A shift is this line less the other, so that a positive one is a higher binding energy. Its initial-state part is the change in the depth of the shell's Kohn–Sham level without a hole, and its final-state part is the rest, which is negative where the hole is better screened. Satellites, multiplets and vibrations are left out.", "method": "Plane-wave PAW DFT in VASP 6.6.1, in r²SCAN, RPBE and PBEsol, all on that one structure, with a cutoff of 450 eV, real-space projectors, Gaussian smearing of 0.15 eV, a Γ-centred 3×3 mesh, and the Coulomb kernel cut off across the vacuum. The PAW files are Rh, Mo_sv, C and O. Each energy is the difference of two self-consistent total energies, with and without the hole (ΔSCF). The hole is spherical and has no spin, and the rest of the core is frozen. The runs have no spin. The electron goes to the Fermi level. Our own classical correction, for a charge and its mirror image with the calculated dipole, takes out the repulsion of the hole's periodic images. Charges are Bader's, from critic2, and count the hole's own. They're only a rough guide to a shift, since a hole makes its atom's basin swell, and the border between two atoms of one element moves easily. So a species' gain of Bader electrons overstates what the hole draws from the slab, most of all where its atom is bonded to the surface. A bond here is a distance within about 0.4 Å of the sum of two covalent radii.", "scale": "The calculation gives only differences, so each functional is made to match one measured line of each element, which no shift depends on: Mo 3d5/2 at 227.9 eV from the Fermi level in molybdenum (as given by the X-Ray Data Booklet); C 1s at 290.84 eV in CH4 gas (as given by Wang and Chong, 2025); O 1s at 539.9 eV in H2O gas (as given by Ozaki et al., 2016); Rh 3d5/2 at 307.2 eV from the Fermi level in rhodium (as given by the X-Ray Data Booklet).", "known_errors": "Our lab check was on faces of metals, clean and with atoms or small molecules. r²SCAN missed 19 measured shifts of the substrate's own top atoms by 0.07 eV on average, or 20% of their mean size (RPBE by 0.06 eV and PBEsol by 0.06 eV), and by 0.1 at most, and had the right sign in 15 of the 15 of 0.2 eV or more. It missed 34 binding energies by 0.20 eV on average, or 0.05% (RPBE by 0.26 eV and PBEsol by 0.27 eV), and by 0.7 at most. In a change of those from one species or surface to another it missed by 0.29 eV, or 23% of the changes' mean size. That met our own marks. It had no case like this one, with such a species on this sort of substrate, so these values' errors may be larger. A transition metal's own line in a compound is less sure: r²SCAN missed 6 measured shifts of Ti, Cr, Fe and Co between gases by 0.45 eV on average, or 18% (HSE06 by 0.30 eV). The scale of Mo is set in a metallic crystal, and carries over to other materials less well. On such scales r²SCAN's binding energies of gases were off from measurements by -0.1 to +0.1 eV for Sn, -1.2 to -0.3 eV for Ti, -1.1 to -0.3 eV for Cr, +0.3 to +0.4 eV for Fe and +0.2 to +0.9 eV for Co (at most 0.3%), and no other element was tested. A distance between such a line and another element's has that error too, and shifts between like compounds should be surer. On the molecules by which we chose the PAW files, r²SCAN's shifts differed on average from those of all-electron PySCF, whose whole core relaxes, by 0.17 eV for Mo (3%; 4 molecules; 0.04 eV in the final-state part alone), 0.05 eV for C (1%; 10 molecules; 0.03 eV in the final-state part alone) and 0.03 eV for O (2%; 8 molecules; 0.05 eV in the final-state part alone). No all-electron calculation has tested the frozen core of Rh. In tests on Al, Cu or Ru, a line moved by 0.02 eV on average and 0.07 at most with the holes twice as far apart, at the same coverage (6 holes, in PBEsol); by 0.01 eV on average and 0.02 at most with a finer k-mesh (6 holes, in PBEsol); by 0.04 eV on average and 0.14 at most with a cutoff of 600 eV and exact projectors (6 holes, in r²SCAN). At the top of a tall species the holes' distance moved one by 0.11 eV. No thicker slab of a metal was tested. No shift of a surface species from a free molecule was checked against measurements, and such a one also has the error of the face's vacuum level. The lines are for this coverage, and include the field of the species in the other cells. In three PBEsol tests outside metals, a quarter of the coverage moved a line by 0.14 to 0.37 eV, or 14 to 27% of the species' change to the vacuum level. A line also depends on its structure: bonds 0.02 Å shorter moved one molecule's Hf 4f by 0.22 eV.", "substrate": {"about": "Its own lines are of a hole in a supercell of 64 atoms of the bulk crystal, at the slab's calculated lattice. The scales' crystals have lattices of their own, so even a pure metal's line can differ a little from the one that sets its scale.", "binding_energy_eV": {"Rh 3d5/2": {"r²SCAN": 307.22, "RPBE": 307.22, "PBEsol": 307.22}}, "clean_face's_work_function_eV": {"r²SCAN": 5.14, "RPBE": 4.97, "PBEsol": 5.29}, "work_function_with_the_species_in_r²SCAN_eV": 6.01}, "lines": [{"line": "Mo 3d5/2", "atom": "Mo1", "which_is": "Mo in C4MoO4, bonded to 4 C and O, and to 4 Rh of the surface", "atoms_like_it_with_itself": 1, "bond_lengths_ang": {"C": [1.99, 2.0, 2.03, 2.67], "O": [2.3], "surface Rh": [2.52, 2.65, 3.03, 3.13]}, "height_over_the_clean_face's_outermost_heavy_atom_ang": 2.2, "binding_energy_eV": {"r²SCAN": 227.49, "RPBE": 227.51, "PBEsol": 227.49}, "shifts": [{"from": "free Mo(CO)6's Mo bonded to 6 C", "eV": {"r²SCAN": -2.23, "RPBE": -2.24, "PBEsol": -2.02}, "initial-state_part_in_r²SCAN_eV": 0.59, "final-state_part_in_r²SCAN_eV": -2.82}], "in_r²SCAN": {"bader_charge_without_and_with_the_hole_e": [1.34, 0.96], "species'_gain_of_bader_electrons_with_the_hole": 1.08, "correction_for_the_hole's_images_already_included_eV": 0.0}}, {"line": "C 1s", "atom": "C2", "which_is": "C in C4MoO4, bonded to O and Mo, and to 3 Rh of the surface", "atoms_like_it_with_itself": 1, "bond_lengths_ang": {"O": [1.22], "Mo": [2.67], "surface Rh": [2.0, 2.05, 2.1]}, "height_over_the_clean_face's_outermost_heavy_atom_ang": 1.4, "binding_energy_eV": {"r²SCAN": 285.28, "RPBE": 285.26, "PBEsol": 285.46}, "shifts": [{"from": "free Mo(CO)6's C bonded to O and Mo", "eV": {"r²SCAN": -2.98, "RPBE": -2.82, "PBEsol": -2.65}, "initial-state_part_in_r²SCAN_eV": 0.15, "final-state_part_in_r²SCAN_eV": -3.13}], "in_r²SCAN": {"bader_charge_without_and_with_the_hole_e": [0.65, -0.08], "species'_gain_of_bader_electrons_with_the_hole": 1.22, "correction_for_the_hole's_images_already_included_eV": 0.0}}, {"line": "O 1s", "atom": "O3", "which_is": "O in C4MoO4, bonded to C and Mo", "atoms_like_it_with_itself": 1, "bond_lengths_ang": {"C": [1.22], "Mo": [2.3]}, "height_over_the_clean_face's_outermost_heavy_atom_ang": 2.6, "binding_energy_eV": {"r²SCAN": 530.83, "RPBE": 530.85, "PBEsol": 530.98}, "shifts": [{"from": "free Mo(CO)6's O bonded to C", "eV": {"r²SCAN": -3.82, "RPBE": -3.75, "PBEsol": -3.52}, "initial-state_part_in_r²SCAN_eV": -0.95, "final-state_part_in_r²SCAN_eV": -2.87}], "in_r²SCAN": {"bader_charge_without_and_with_the_hole_e": [-1.15, -0.75], "species'_gain_of_bader_electrons_with_the_hole": 0.98, "correction_for_the_hole's_images_already_included_eV": 0.0}}, {"line": "C 1s", "atom": "C4", "which_is": "C in CO, bonded to O, and to 3 Rh of the surface", "atoms_like_it_with_itself": 2, "bond_lengths_ang": {"O": [1.18], "surface Rh": [2.04, 2.08, 2.09]}, "height_over_the_clean_face's_outermost_heavy_atom_ang": 1.4, "binding_energy_eV": {"r²SCAN": 285.22, "RPBE": 285.19, "PBEsol": 285.39}, "shifts": [{"from": "free Mo(CO)6's C bonded to O and Mo", "eV": {"r²SCAN": -3.04, "RPBE": -2.9, "PBEsol": -2.72}, "initial-state_part_in_r²SCAN_eV": -0.25, "final-state_part_in_r²SCAN_eV": -2.79}], "in_r²SCAN": {"bader_charge_without_and_with_the_hole_e": [0.77, 0.08], "species'_gain_of_bader_electrons_with_the_hole": 1.16, "correction_for_the_hole's_images_already_included_eV": 0.0}}, {"line": "C 1s", "atom": "C5", "which_is": "C in C4MoO4, bonded to O and Mo, and to Rh of the surface", "atoms_like_it_with_itself": 1, "bond_lengths_ang": {"O": [1.17], "Mo": [1.99], "surface Rh": [2.31]}, "height_over_the_clean_face's_outermost_heavy_atom_ang": 2.3, "binding_energy_eV": {"r²SCAN": 285.11, "RPBE": 285.02, "PBEsol": 285.22}, "shifts": [{"from": "free Mo(CO)6's C bonded to O and Mo", "eV": {"r²SCAN": -3.16, "RPBE": -3.07, "PBEsol": -2.89}, "initial-state_part_in_r²SCAN_eV": -0.39, "final-state_part_in_r²SCAN_eV": -2.77}], "in_r²SCAN": {"bader_charge_without_and_with_the_hole_e": [0.75, 0.08], "species'_gain_of_bader_electrons_with_the_hole": 0.98, "correction_for_the_hole's_images_already_included_eV": 0.0}}, {"line": "O 1s", "atom": "O6", "which_is": "O in CO, bonded to C", "atoms_like_it_with_itself": 2, "bond_lengths_ang": {"C": [1.18]}, "height_over_the_clean_face's_outermost_heavy_atom_ang": 2.6, "binding_energy_eV": {"r²SCAN": 530.27, "RPBE": 530.29, "PBEsol": 530.39}, "shifts": [{"from": "free Mo(CO)6's O bonded to C", "eV": {"r²SCAN": -4.38, "RPBE": -4.3, "PBEsol": -4.12}, "initial-state_part_in_r²SCAN_eV": -1.42, "final-state_part_in_r²SCAN_eV": -2.96}], "in_r²SCAN": {"bader_charge_without_and_with_the_hole_e": [-1.09, -0.72], "species'_gain_of_bader_electrons_with_the_hole": 0.92, "correction_for_the_hole's_images_already_included_eV": 0.0}}, {"line": "C 1s", "atom": "C7", "which_is": "C in C4MoO4, bonded to O and Mo", "atoms_like_it_with_itself": 2, "bond_lengths_ang": {"O": [1.14], "Mo": [2.0]}, "height_over_the_clean_face's_outermost_heavy_atom_ang": 3.4, "binding_energy_eV": {"r²SCAN": 285.1, "RPBE": 284.97, "PBEsol": 285.17}, "shifts": [{"from": "free Mo(CO)6's C bonded to O and Mo", "eV": {"r²SCAN": -3.16, "RPBE": -3.12, "PBEsol": -2.95}, "initial-state_part_in_r²SCAN_eV": -0.53, "final-state_part_in_r²SCAN_eV": -2.63}], "in_r²SCAN": {"bader_charge_without_and_with_the_hole_e": [0.89, 0.26], "species'_gain_of_bader_electrons_with_the_hole": 0.93, "range_of_the_like_atoms'_initial-state_shifts_from_this_one_eV": [0.0, 0.19], "correction_for_the_hole's_images_already_included_eV": 0.0}}, {"line": "O 1s", "atom": "O8", "which_is": "O in C4MoO4, bonded to C", "atoms_like_it_with_itself": 1, "bond_lengths_ang": {"C": [1.17]}, "height_over_the_clean_face's_outermost_heavy_atom_ang": 2.7, "binding_energy_eV": {"r²SCAN": 530.96, "RPBE": 530.94, "PBEsol": 531.03}, "shifts": [{"from": "free Mo(CO)6's O bonded to C", "eV": {"r²SCAN": -3.69, "RPBE": -3.66, "PBEsol": -3.48}, "initial-state_part_in_r²SCAN_eV": -1.04, "final-state_part_in_r²SCAN_eV": -2.65}], "in_r²SCAN": {"bader_charge_without_and_with_the_hole_e": [-1.15, -0.74], "species'_gain_of_bader_electrons_with_the_hole": 0.85, "correction_for_the_hole's_images_already_included_eV": 0.0}}, {"line": "O 1s", "atom": "O9", "which_is": "O in C4MoO4, bonded to C", "atoms_like_it_with_itself": 2, "bond_lengths_ang": {"C": [1.14]}, "height_over_the_clean_face's_outermost_heavy_atom_ang": 4.1, "doubt": "The hole draws much of an electron from the slab, although it lies over 4 Å above the surface. That state may be weak in a spectrum, whose main line would then lie higher.", "binding_energy_eV": {"r²SCAN": 531.57, "RPBE": 531.55, "PBEsol": 531.63}, "shifts": [{"from": "free Mo(CO)6's O bonded to C", "eV": {"r²SCAN": -3.08, "RPBE": -3.05, "PBEsol": -2.88}, "initial-state_part_in_r²SCAN_eV": -0.64, "final-state_part_in_r²SCAN_eV": -2.44}], "in_r²SCAN": {"bader_charge_without_and_with_the_hole_e": [-1.11, -0.72], "species'_gain_of_bader_electrons_with_the_hole": 0.9, "range_of_the_like_atoms'_initial-state_shifts_from_this_one_eV": [0.0, 0.27], "correction_for_the_hole's_images_already_included_eV": -0.02}}, {"line": "Rh 3d5/2", "atom": "Rh10", "which_is": "surface Rh bonded to 9 Rh, and to C and Mo of the species", "atoms_like_it_with_itself": 4, "bond_lengths_ang": {"Rh": "2.66 to 2.81", "species C": [2.09], "species Mo": [3.13]}, "height_over_the_clean_face's_outermost_heavy_atom_ang": 0.2, "binding_energy_eV": {"r²SCAN": 306.9, "RPBE": 306.9, "PBEsol": 306.9}, "shifts": [{"from": "the substrate's own line", "eV": {"r²SCAN": -0.32, "RPBE": -0.32, "PBEsol": -0.32}, "initial-state_part_in_r²SCAN_eV": -0.44, "final-state_part_in_r²SCAN_eV": 0.12}], "in_r²SCAN": {"bader_charge_without_and_with_the_hole_e": [0.02, -0.09], "range_of_the_like_atoms'_initial-state_shifts_from_this_one_eV": [-0.08, 0.25], "correction_for_the_hole's_images_already_included_eV": 0.0}}, {"line": "Rh 3d5/2", "atom": "Rh11", "which_is": "surface Rh bonded to 9 Rh, and to C of the species", "atoms_like_it_with_itself": 6, "bond_lengths_ang": {"Rh": "2.62 to 2.74", "species C": [2.05]}, "height_over_the_clean_face's_outermost_heavy_atom_ang": 0.1, "binding_energy_eV": {"r²SCAN": 306.89, "RPBE": 306.89, "PBEsol": 306.88}, "shifts": [{"from": "the substrate's own line", "eV": {"r²SCAN": -0.33, "RPBE": -0.33, "PBEsol": -0.34}, "initial-state_part_in_r²SCAN_eV": -0.47, "final-state_part_in_r²SCAN_eV": 0.14}], "in_r²SCAN": {"bader_charge_without_and_with_the_hole_e": [0.06, -0.07], "range_of_the_like_atoms'_initial-state_shifts_from_this_one_eV": [-0.03, 0.11], "correction_for_the_hole's_images_already_included_eV": 0.0}}], "agreement_of_the_functionals": {"shifts_whose_sign_they_agree_on": 11, "shifts_whose_sign_they_disagree_on": 0, "their_mean_span": "0.21 eV, or 8% of the shifts' mean size"}, "clean_face's_top_atoms'_binding_energies_in_r²SCAN_eV": ["Rh bonded to 9 Rh, 0.0 Å deep: 306.79", "Rh bonded to 12 Rh, 2.2 Å deep: 307.41"], "structure": {"about": "In Å, with z along the outward normal. The atoms with lines are numbered, and the rest of the species and the slab's nearest atoms follow.", "cell_ang": [[10.714, 0.0, 0.0], [-5.357, 9.279, 0.0], [0.0, 0.0, 22.0]], "atoms": ["Mo1 0.00 0.00 0.00", "C2 2.46 -0.65 -0.81", "O3 2.18 -0.63 0.38", "C4 -1.64 3.28 -0.79", "C5 -1.97 0.25 0.13", "O6 -0.22 -3.95 0.39", "C7 0.31 1.56 1.20", "O8 -3.08 0.33 0.49", "O9 0.55 2.45 1.89", "Rh10 -0.21 2.39 -2.02", "Rh11 2.49 -2.22 -2.13", "O -1.79 3.38 0.38", "C -0.22 -3.81 -0.78", "C -0.45 -1.19 1.58", "O -0.78 -1.84 2.46", "Rh 3.80 0.11 -2.09", "Rh -1.56 4.78 -2.16", "Rh -0.25 -2.21 -2.06", "Rh 1.12 -4.54 -2.17", "Rh -1.59 -4.56 -2.15", "Rh -2.95 2.42 -2.16", "Rh 1.13 0.09 -2.25", "Rh -1.56 0.06 -2.13", "Rh 2.45 2.45 -2.20", "Rh 5.16 -2.24 -2.21", "Rh 3.79 -1.45 -4.36", "Rh 1.14 4.74 -2.22", "Rh 2.45 -3.78 -4.39", "Rh 1.11 -1.47 -4.37", "Rh 1.11 3.17 -4.35", "Rh -0.23 0.87 -4.38", "Rh -1.56 3.18 -4.35", "Rh 6.45 0.10 -2.20", "Rh 5.12 2.38 -2.22", "Rh 7.77 -2.22 -2.22", "Rh -0.21 -3.78 -4.36"]}, "run_times": ["the ground state of a slab in VASP, in PBEsol and then RPBE and then r²SCAN (77 atoms): 3,208 s on 16 vCPUs (AMD EPYC).", "a core hole of a slab in VASP, in PBEsol and then RPBE and then r²SCAN, 11 runs (77 atoms): 1,683 to 4,047 s each on 16 vCPUs (AMD EPYC, Intel Xeon)."]}